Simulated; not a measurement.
{"material": "AlN with In on 16.7% of the cation sites, as a (0001) film at +3% biaxial strain", "series": ["AlN with 8 X on cation sites, in a cell of 48 formula units, as a film at +3% strain: the element X changes", "AlN with n In on cation sites, in a cell of 48 formula units, as a film at +3% strain: the number n changes", "AlN with 8 In on cation sites, in a cell of 48 formula units, as a film: the strain changes"], "method": "Plane-wave PAW DFT in our DFT code, with static nuclei, in a neutral periodic cell of 48 formula units, Al40In8N48. Structures were searched with the learned potential PET-MAD, which also proposed the steps, and relaxed on r²SCAN+rVV10's forces at the k-point (¼, ¼, ¼). Values in r²SCAN, PBEsol and LDA are each relaxed again in that functional, on its own lattice, and HSE06's are single points on the r²SCAN+rVV10 structures. Energies, gaps and charges are taken on four k-points that include Γ, after a search for lower electronic states, which also tries spin in the main method, and in the others if the gap is narrow. A gap is between the last filled and the first empty level there, a defect's included. The smooth cutoff is centred at 570 eV, or 510 eV in HSE06. The film is a bulk cell with no surfaces, whose plane is held at this strain from the same composition's stress-free wurtzite phase (positive is tensile). Its height is free. The cations are in one fixed quasi-random arrangement. Coordinations are Hoppe's effective ones, with their weighted bond lengths. The dopants' and vacancies' sites aren't searched again in the reversed state, so it can differ in energy. Uniform reversal is a climbing elastic band on which the columns of atoms along c are held in step. The atoms are otherwise free. A barrier is its top over the starting state. That top wasn't tested for a second unstable direction, so a lower way may lie beside it. The polarisation is half the charge that a reversal moves along c, by Berry phases. Those phases, and the images' and the reversed state's energies, are at (¼, ¼, ¼). The steepest slope is the field along c at which the band's own path would run downhill throughout. Nothing is relaxed in a field, so it only estimates the intrinsic coercive field. Real films switch by nuclei and moving walls, at lower fields. The free path holds no atoms, and its barrier depends on the cell's size. It was searched with PET-MAD, on which its way between the saddles rests. The other methods have only the saddle that is highest in the main one.", "known_errors": ["The checks against measurements give mean differences, for r²SCAN+rVV10 unless another method is named. Our marks were set beforehand. A value's is in brackets, and changes between compositions or stresses have to be within 50% of their size, with 80% going the right way.", "The polarisation, against the remanent one of AlScN, AlBN, AlYN, AlGdN, GaScN and ZnMgO films: 7% off on 15 values (mark 10%); the changes are 37% off; 6 of 6 go the right way. This met our marks.", "The steepest slope of a uniform reversal's energy against its polarisation, in stress-free cells, against alloy films' coercive fields: 4.0 times as large on 9 values (mark 50%). This missed our marks. In clamped AlScN it's 6 times. Films switch by nuclei and moving walls.", "That slope's relative changes, against those of coercive fields: the changes are 39% off; 12 of 14 go the right way. This met our marks.", "Barriers have no measured values. Other dopants weren't checked, nor the effects of vacancies.", "VASP's r²SCAN+rVV10 differs by 1% on 6 barriers (of 228 meV per formula unit on average).", "In undoped crystals, on 24 barriers (of 409 meV per formula unit on average), the differences from the RPA are 3% for r²SCAN+rVV10, 4% for r²SCAN, 8% for PBEsol, 4% for LDA and 2% for HSE06.", "The free path is searched twice, the second time harder, and the lower sound one is kept. ", "Our DFT code warns that the Berry phases' mesh is coarse, but 2×2×4 k-points changed 7 polarisations by 0.2% at most.", "Another quasi-random arrangement of the dopants changed 12 uniform barriers by 4% on average, and 19 meV per formula unit at most."], "starting_state": {"r²SCAN+rVV10": {"a_A": 3.267, "c_A": 5.005, "c_over_a": 1.532, "mean_u": 0.3894, "least_and_most_buckling_of_a_column_A": [0.32, 0.63], "volume_per_cation_site_A3": 23.13, "by_element": {"Al": {"coordination": 4.0, "bond_A": 1.928, "bader_charge_e": 2.49}, "In": {"coordination": 4.0, "bond_A": 2.146, "bader_charge_e": 1.56}, "N": {"coordination": 3.8, "bond_A": 1.946, "bader_charge_e": -2.33}}, "mean_stress_in_the_plane_GPa": 11.6}, "gap_eV": {"r²SCAN+rVV10": 2.99, "HSE06": 3.76}}, "uniform_reversal": {"by the layered hexagonal structure": {"motion": "Each buckled layer flattens, and buckles the other way.", "barrier_meV_per_formula_unit": {"r²SCAN+rVV10": 302.4, "r²SCAN": 309.0, "PBEsol": 273.3, "LDA": 279.3, "HSE06": 301.4}, "polarisation_uC_per_cm2": {"r²SCAN+rVV10": 116.9, "r²SCAN": 116.9, "PBEsol": 116.1, "LDA": 117.9}, "steepest_slope_as_a_field_there_and_back_MV_per_cm": {"r²SCAN+rVV10": [28.5, 28.4], "r²SCAN": [29.0, 28.9], "PBEsol": [25.8, 25.7], "LDA": [26.7, 26.5]}, "reversed_state's_energy_meV_per_formula_unit": {"r²SCAN+rVV10": 0.1, "r²SCAN": 0.1, "PBEsol": 0.0, "LDA": 0.1}, "r²SCAN+rVV10": {"anions'_mean_travel_against_the_cations_A": 1.107, "effective_charge_of_an_anion_over_that_travel_e": -3.05, "images": {"charge_switched_uC_per_cm2": [0.0, 7.7, 18.8, 34.4, 55.9, 84.3, 116.9, 149.8, 178.6, 200.6, 215.6, 226.3, 233.9], "energy_meV_per_formula_unit": [0.0, 15.7, 58.7, 122.4, 198.8, 271.8, 302.8, 271.1, 196.3, 117.8, 56.9, 15.5, 0.1], "largest_force_left_eV_per_A": 0.08}}, "top": {"r²SCAN+rVV10": {"a_A": 3.267, "c_A": 4.464, "c_over_a": 1.366, "mean_u": 0.5, "least_and_most_buckling_of_a_column_A": [0.0, 0.0], "volume_per_cation_site_A3": 20.63, "by_element": {"Al": {"coordination": 3.8, "bond_A": 1.891, "bader_charge_e": 2.52}, "In": {"coordination": 4.4, "bond_A": 2.109, "bader_charge_e": 1.65}, "N": {"coordination": 3.7, "bond_A": 1.913, "bader_charge_e": -2.37}}, "mean_stress_in_the_plane_GPa": -12.3}, "gap_eV": {"r²SCAN+rVV10": 2.78, "HSE06": 3.53}}}}, "lowest_free_path_found": {"search": "PET-MAD relaxed 10 paths, towards 1 reversed state. The one that was kept, by its r²SCAN+rVV10 top, began as the route by the layered hexagonal structure, taken by single columns. It has 22 high summits in PET-MAD, of which r²SCAN+rVV10 refined 1.", "barrier_meV_per_formula_unit": {"r²SCAN+rVV10": 79.9, "r²SCAN": 77.2, "PBEsol": 77.0, "LDA": 80.4, "HSE06": 77.6}, "r²SCAN+rVV10": {"barrier_eV_per_cell": 3.84, "barrier_over_the_lowest_uniform_one": 0.26, "columns_at_the_top": {"under a fifth of the way": 8, "on their way": 1, "over four fifths of the way": 15}}, "top": {"r²SCAN+rVV10": {"a_A": 3.267, "c_A": 5.039, "c_over_a": 1.542, "mean_u": 0.5371, "least_and_most_buckling_of_a_column_A": [-0.63, 0.64], "volume_per_cation_site_A3": 23.29, "by_element": {"Al": {"coordination": 3.9, "bond_A": 1.919, "bader_charge_e": 2.49}, "In": {"coordination": 4.0, "bond_A": 2.146, "bader_charge_e": 1.56}, "N": {"coordination": 3.7, "bond_A": 1.937, "bader_charge_e": -2.34}}, "mean_stress_in_the_plane_GPa": 9.6}, "gap_eV": {"r²SCAN+rVV10": 2.83, "HSE06": 3.59}}}, "changes": {"from": "AlN with In on 16.7% of the cation sites, as a (0001) film at 0% biaxial strain", "the barrier to uniform reversal by the layered hexagonal structure, in meV per formula unit": {"r²SCAN+rVV10": -206.5, "r²SCAN": -200.8, "PBEsol": -200.7, "LDA": -210.3, "HSE06": -202.3, "methods_agree_on_the_sign": "yes"}, "the barrier on the lowest free path found, in meV per formula unit": {"r²SCAN+rVV10": -23.1, "r²SCAN": -21.6, "PBEsol": -22.5, "LDA": -23.6, "HSE06": -21.3, "methods_agree_on_the_sign": "yes"}, "the polarisation that reverses by the layered hexagonal structure, in μC/cm²": {"r²SCAN+rVV10": -13.5, "r²SCAN": -13.2, "PBEsol": -13.8, "LDA": -14.2, "methods_agree_on_the_sign": "yes"}}, "r²SCAN+rVV10_structure_at_the_top_by_the_layered_hexagonal_structure": {"cell_A": [[9.802, 0.0, 0.0], [0.0, 11.318, 0.0], [0.0, 0.0, 8.928]], "fractional_positions": {"Al": "0.0005 0.0019 0.9706; 0.1624 0.2471 0.9713; 0.0002 0.1633 0.2216; 0.1626 0.4099 0.2130; 0.9959 0.0019 0.4748; 0.1600 0.2484 0.4732; 0.9980 0.1659 0.7234; 0.1572 0.4086 0.7312; 0.0017 0.5016 0.9632; 0.1604 0.7542 0.9714; 0.0023 0.6699 0.2198; 0.1622 0.9219 0.2140; 0.9983 0.5018 0.4823; 0.1573 0.7543 0.4737; 0.9973 0.6668 0.7254; 0.1602 0.9219 0.7308; 0.3292 0.0016 0.9717; 0.4997 0.2474 0.9775; 0.3294 0.1695 0.2137; 0.5006 0.4065 0.2165; 0.5032 0.2450 0.4657; 0.3289 0.1653 0.7301; 0.3300 0.4934 0.9725; 0.5002 0.7517 0.9666; 0.4989 0.9257 0.2226; 0.5063 0.7551 0.4787; 0.5022 0.9222 0.7228; 0.8356 0.2517 0.9661; 0.6685 0.1645 0.2289; 0.6728 0.0003 0.4745; 0.8351 0.2489 0.4793; 0.6705 0.1641 0.7160; 0.8375 0.4167 0.7234; 0.6682 0.5001 0.9670; 0.8378 0.7484 0.9648; 0.8390 0.9190 0.2292; 0.6724 0.5006 0.4762; 0.8376 0.7508 0.4811; 0.6727 0.6706 0.7230; 0.8375 0.9163 0.7169", "In": "0.3296 0.0030 0.4726; 0.5059 0.4074 0.7237; 0.3290 0.6646 0.2206; 0.3302 0.4936 0.4719; 0.3300 0.6708 0.7239; 0.6709 0.0006 0.9722; 0.8411 0.4140 0.2220; 0.6709 0.6714 0.2219", "N": "0.9997 0.0031 0.2214; 0.1612 0.2467 0.2155; 0.9992 0.1649 0.4770; 0.1464 0.4071 0.4736; 0.9975 0.0034 0.7239; 0.1636 0.2452 0.7289; 0.9966 0.1661 0.9680; 0.1609 0.4119 0.9708; 0.0178 0.5106 0.2198; 0.1519 0.7616 0.2148; 0.0005 0.6645 0.4789; 0.1491 0.9133 0.4720; 0.0012 0.5011 0.7257; 0.1479 0.7616 0.7302; 0.9989 0.6648 0.9664; 0.1643 0.9207 0.9727; 0.3305 0.0038 0.2117; 0.5008 0.2417 0.2206; 0.3301 0.1853 0.4686; 0.5185 0.4078 0.4612; 0.3292 0.0002 0.7326; 0.4999 0.2266 0.7223; 0.3313 0.1686 0.9752; 0.5010 0.4135 0.9786; 0.3319 0.4789 0.2094; 0.4988 0.7683 0.2227; 0.3314 0.6832 0.4734; 0.5136 0.9162 0.4785; 0.3179 0.4881 0.7354; 0.5155 0.7595 0.7227; 0.3315 0.6652 0.9719; 0.4862 0.9136 0.9666; 0.6696 0.9996 0.2332; 0.8355 0.2342 0.2277; 0.6694 0.1659 0.4722; 0.8353 0.4167 0.4848; 0.6729 0.0002 0.7133; 0.8335 0.2502 0.7175; 0.6693 0.1822 0.9727; 0.8370 0.4166 0.9604; 0.6552 0.4932 0.2148; 0.8508 0.7588 0.2284; 0.6692 0.6659 0.4840; 0.8357 0.9165 0.4749; 0.6814 0.5077 0.7281; 0.8362 0.7522 0.7174; 0.6689 0.6690 0.9607; 0.8500 0.9081 0.9710"}}, "run_times": ["one route's r²SCAN+rVV10 relaxations and elastic bands in our DFT code, with starts and steps from PET-MAD (96 atoms): 593 s on 8 vCPUs (Intel Xeon).", "a search for paths with PET-MAD, and its r²SCAN+rVV10 saddles in our DFT code, 2 runs (96 atoms): 2,152 to 5,204 s each on 16 vCPUs (AMD EPYC, Intel Xeon).", "r²SCAN+rVV10 single points in our DFT code, with a search for lower electronic states and Bader charges (96 atoms): 838 s on 8 vCPUs (Intel Xeon).", "the phases, bands and saddle relaxed again in r²SCAN, in our DFT code, with steps from PET-MAD (96 atoms): 793 s on 8 vCPUs (Intel Xeon).", "r²SCAN single points in our DFT code, with a search for lower electronic states (96 atoms): 90 s on 8 vCPUs (Intel Xeon).", "the phases, bands and saddle relaxed again in PBEsol, in our DFT code, with steps from PET-MAD (96 atoms): 227 s on 8 vCPUs (Intel Xeon).", "PBEsol single points in our DFT code, with a search for lower electronic states (96 atoms): 54 s on 8 vCPUs (Intel Xeon).", "the phases, bands and saddle relaxed again in LDA, in our DFT code, with steps from PET-MAD (96 atoms): 249 s on 8 vCPUs (Intel Xeon).", "LDA single points in our DFT code, with a search for lower electronic states (96 atoms): 50 s on 8 vCPUs (Intel Xeon).", "HSE06 single points in our DFT code, with a search for lower electronic states (96 atoms): 747 s on 16 vCPUs (Intel Xeon 6975P-C).", "r²SCAN+rVV10 single points in our DFT code, with a search for lower electronic states and Berry phases (96 atoms): 153 s on 8 vCPUs (AMD EPYC).", "r²SCAN single points in our DFT code, with a search for lower electronic states and Berry phases (96 atoms): 149 s on 8 vCPUs (Intel Xeon).", "PBEsol single points in our DFT code, with a search for lower electronic states and Berry phases (96 atoms): 132 s on 8 vCPUs (Intel Xeon).", "LDA single points in our DFT code, with a search for lower electronic states and Berry phases (96 atoms): 97 s on 8 vCPUs (Intel Xeon)."]}